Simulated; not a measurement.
{"formula": "V3Cr3B8", "space_group": "Pmm2", "property": "electric field gradients and quadrupole couplings", "method": {"name": "r²SCAN", "program": "dft", "known_error": "In our tests on 74 crystals, none a known magnet or with a U, 83 quadrupole couplings lay typically 10% from the measured ones, but small ones can be far off, and in four salts with nearly degenerate d orbitals Fe's Mössbauer splittings were mostly 1.6 to 3 times too large."}, "notes": ["The gradients are for atoms at rest. Vzz is the tensor's principal value of largest size. A coupling is the size of eQVzz/h, for the isotope's tabulated quadrupole moment Q (Stone, IAEA, INDC(NDS)-0833, 2021). A site's number counts its element's sites in the structure's order.", "The gradients are those of the magnetic state, whose order, uneven filling of the orbitals or slight distortion can give a site a gradient or an asymmetry that the structure's symmetry forbids. Where it makes a site's atoms differ, the largest is given. An NQR line leaves out the hyperfine field of that order, which would split it.", "The remaining notes are on the crystal's structure and ground state.", "r²SCAN puts the magnetic metals Cr, Fe and Co too low in energy beside many of their compounds, so one that has been made can seem unstable, most of all where that element is among its competing phases.", "r²SCAN can give a metal moments that are too large, or that the real one lacks, and can choose the wrong order."], "caution": "Some of these results are doubtful; see the notes after them.", "structure": {"cell": {"a": 2.952, "b": 2.983, "c": 13.01}, "sites": [["V", "1a", 0, 0, 0], ["V", "1b", 0, 0.5, 0.3111], ["V", "1c", 0.5, 0, 0.8103], ["Cr", "1a", 0, 0, 0.625], ["Cr", "1d", 0.5, 0.5, 0.1233], ["Cr", "1d", 0.5, 0.5, 0.497], ["B", "1a", 0, 0, 0.1736], ["B", "1a", 0, 0, 0.4511], ["B", "1b", 0, 0.5, 0.7432], ["B", "1b", 0, 0.5, 0.8761], ["B", "1c", 0.5, 0, 0.2452], ["B", "1c", 0.5, 0, 0.3782], ["B", "1d", 0.5, 0.5, 0.6702], ["B", "1d", 0.5, 0.5, 0.9483]], "relaxed_in": "r²SCAN", "starting_structure": "a calculated one from the Materials Project"}, "values": {"sites": {"V1": {"Vzz_1e21_V_per_m2": 0.66, "asymmetry": 0.21, "isotope": "51V", "quadrupole_coupling_size_MHz": 0.83, "highest_NQR_line_MHz": 0.177}, "V2": {"Vzz_1e21_V_per_m2": 1.32, "asymmetry": 0.04, "isotope": "51V", "quadrupole_coupling_size_MHz": 1.67, "highest_NQR_line_MHz": 0.357}, "V3": {"Vzz_1e21_V_per_m2": 1.54, "asymmetry": 0.37, "isotope": "51V", "quadrupole_coupling_size_MHz": 1.93, "highest_NQR_line_MHz": 0.408}, "Cr1": {"Vzz_1e21_V_per_m2": -1.67, "asymmetry": 0.73, "isotope": "53Cr", "quadrupole_coupling_size_MHz": 6.06, "highest_NQR_line_MHz": 3.29}, "Cr2": {"Vzz_1e21_V_per_m2": -2.31, "asymmetry": 0.87, "isotope": "53Cr", "quadrupole_coupling_size_MHz": 8.39, "highest_NQR_line_MHz": 4.7}, "Cr3": {"Vzz_1e21_V_per_m2": -1.63, "asymmetry": 0.66, "isotope": "53Cr", "quadrupole_coupling_size_MHz": 5.9, "highest_NQR_line_MHz": 3.15}, "B1": {"Vzz_1e21_V_per_m2": 0.18, "asymmetry": 0.11, "Vzz_axis": "along b", "isotope": "11B", "quadrupole_coupling_size_MHz": 0.174, "highest_NQR_line_MHz": 0.087}, "B2": {"Vzz_1e21_V_per_m2": -0.22, "asymmetry": 0.3, "Vzz_axis": "at 34° to its shortest bond (to B)", "isotope": "11B", "quadrupole_coupling_size_MHz": 0.219, "highest_NQR_line_MHz": 0.111}, "B3": {"Vzz_1e21_V_per_m2": -0.16, "asymmetry": 0.79, "Vzz_axis": "along c (towards a neighbouring B)", "isotope": "11B", "quadrupole_coupling_size_MHz": 0.16, "highest_NQR_line_MHz": 0.088}, "B4": {"Vzz_1e21_V_per_m2": -0.23, "asymmetry": 0.15, "Vzz_axis": "along c (towards a neighbouring B)", "isotope": "11B", "quadrupole_coupling_size_MHz": 0.227, "highest_NQR_line_MHz": 0.114}, "B5": {"Vzz_1e21_V_per_m2": -0.14, "asymmetry": 0.85, "Vzz_axis": "along c (towards a neighbouring B)", "isotope": "11B", "quadrupole_coupling_size_MHz": 0.134, "highest_NQR_line_MHz": 0.074}, "B6": {"Vzz_1e21_V_per_m2": -0.17, "asymmetry": 0.59, "Vzz_axis": "along c (towards a neighbouring B)", "isotope": "11B", "quadrupole_coupling_size_MHz": 0.165, "highest_NQR_line_MHz": 0.087}, "B7": {"Vzz_1e21_V_per_m2": -0.2, "asymmetry": 0.39, "Vzz_axis": "at 35° to its shortest bond (to B)", "isotope": "11B", "quadrupole_coupling_size_MHz": 0.199, "highest_NQR_line_MHz": 0.102}, "B8": {"Vzz_1e21_V_per_m2": -0.16, "asymmetry": 0.83, "Vzz_axis": "along a", "isotope": "11B", "quadrupole_coupling_size_MHz": 0.161, "highest_NQR_line_MHz": 0.089}}}, "ground_state": {"method": "r²SCAN", "program": "dft", "energy_above_hull_meV_per_atom": 4, "magnetic_order": "antiferromagnetic"}, "notes_on_the_results": {"notes": ["By Löwdin's projections, B2's p orbital along the axis of Vzz holds 0.86 electrons, and the two across it 0.90 each on average; B4's p orbital along the axis of Vzz holds 0.89 electrons, and the two across it 0.90 each on average; B7's p orbital along the axis of Vzz holds 0.86 electrons, and the two across it 0.90 each on average. These counts move charge from anions to cations, so they compare only between sites with like neighbours, and to about 0.03 electron. In our tests an imbalance of under 0.2 electron followed the gradient poorly.", "At V1, V2, V3, Cr1, Cr2 and Cr3, a coarser mesh of k-points may change the gradient by up to a quarter, or by 0.04 × 10²¹ V/m² where it is small.", "Where the asymmetry is near 1, Vzz's sign and axis say little."]}, "run_times": {"this_property": ["r²SCAN single point with electric field gradients, 2 runs (28 atoms, spin-polarised): 89 s (270 k-points) and 2.3 min (432 k-points) on 16 vCPUs (AMD EPYC).", "r²SCAN single point (28 atoms, 420 k-points, spin-polarised): 3.6 min on 16 vCPUs (AMD EPYC).", "Together these used 2.0 vCPU-hours."]}}